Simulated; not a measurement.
{"step": "Co(CO)4* → Co(CO)3* + CO*", "covered_by": "CH3*, 4 in the cell, or 4.4 a nm²", "face": "CoAl(110)", "about": "Part of a network of reactions for the thermal atomic layer deposition of CoAl on itself. The slab was cut from the crystal at rev-vdW-DF2's lattice (a = 2.839 Å), and is 6.2 Å thick, with its lowest 50% of atoms held and Al and Co outermost. It's the face that NiAl and RhAl have lowest in rev-vdW-DF2, and its surface energy is 5% above that of CoAl's own lowest, (210), at the middle of the film's range of chemical potentials. In rev-vdW-DF2's tests of this slab with Cl, CO and an adatom, a finer k-mesh than the energies' moved an energy of adsorption by up to 0.02 eV (0.8%), a wider cell (where the site was the same) by 0.006 eV (0.3%), and more held layers by 0.04 eV (1.9%), where the percentages are of those energies' mean size. The clean slab has no moment in rev-vdW-DF2, but r²SCAN+rVV10 has a magnetic state that is 41 meV an atom lower, which isn't used.", "method": "Plane-wave PAW DFT in our DFT code. rev-vdW-DF2 made the structures and vibrations, from starts that learned potentials proposed, and r²SCAN+rVV10, optB88-vdW and RPBE are single points on those structures. optB88-vdW is close kin to rev-vdW-DF2, so their agreement shows little. RPBE has no dispersion, so it binds large fragments too weakly, to the slab and to each other. A star marks what is adsorbed. Energies are electronic, with no zero-point energy unless they say so. PET-MAD ran with D3 dispersion. The slab is Al32Co32, with its lowest 32 atoms held, in a cell of 0.91 nm² by 22.5 Å, with a dipole correction. Its k-mesh is 2×2 shifted for structures and 3×3 shifted for energies, which are extrapolated from a Gaussian smearing of 0.2 eV. Each energy had a search for lower electronic states. rev-vdW-DF2's also tested for a magnet, and the other methods have spin only where it found one. In a bond or a structure the slab's atoms are marked (s) and the layer's (l), and z is from the slab's highest atom under the layer alone. Atoms count as bonded within 1.22 times the sum of their covalent radii plus 0.1 Å, and hollows of different stacking aren't told apart. Wavenumbers are with the slab held still, so by the reduced mass the stretch of a bond to one of its atoms is too low, by up to about half where that atom is much the lighter. The layer is held still too, so the stretch of a heavy atom's bond to one of its light atoms can be several times too low. The layer's copies are spectators, and whatever the equation names is added to them. Every structure has that same count, which stay whole on the slab but are arranged anew, and its energy is taken against the layer alone, as its own search arranged it, which needn't be the lowest way. What is added can squeeze the spectators into the rest of a small cell, which can cost more than on a wide face at this coverage. Only a metal atom that is added, bare or in a complex, may bond to spectators, and not if one of its ligands is their like. Any other bond to one counts as another species, and so as another step. Whether such a layer would form, or last at a process's temperature, isn't tested here. Each reactant and product is at its lowest found, in a cell of its own with the whole layer. But Co(CO)4* was sought by landing the free molecule, so a lower form may lie behind a barrier. A path may pass through such a form, and the values still count from the given one.", "the_layer_alone_in_rev-vdW-DF2": {"copies_by_their_bonds": {"C to 1 Al and 2 Co": 4}}, "search": "The learned potential PET-MAD began 18 scans and 40 guesses with the bonds half made, tried tops in 64 further arrangements of the spectators, and refined the lowest. DFT tried 1 of its lowest paths, and a lower one may exist. Moves between sites, of the spectators too, are taken to be faster than the step.", "known_errors": ["Against 15 barriers of small molecules on Ru, Rh, Ir and NiAl, derived from measurements (three are those of functionals that match molecular beams, one of them RPBE), the mean absolute error was 0.41 eV (46% of the mean size) in rev-vdW-DF2, 0.50 (55%) in r²SCAN+rVV10, 0.35 (39%) in optB88-vdW and 0.16 (18%) in RPBE. On average rev-vdW-DF2 put the 7 from the gas 0.56 eV (77%) too low, the 5 splittings on the surface 0.29 eV (31%) too low and the 3 recombinations 0.28 eV (22%) too high. In rev-vdW-DF2, 29 differences between them of over 0.2 eV (0.87 on average) were 58% off, and 86% had the right sign. So rev-vdW-DF2 missed our pass mark (0.2 eV and 25%, with differences under 50% off and 85% right in sign). RPBE met it. Trends between faces are barely tested. No measured case had a halogen, a precursor or a large ligand, or was on Mo or a silicide.", "In all 26 whole reactions that were checked against tabulated enthalpies (of metal halides, carbonyls and RuO₄), all four methods put the way from the gaseous precursor to the film too far uphill, by a mean 1.6 to 1.9 eV a molecule (47% to 57% of the mean size). Their spread doesn't show this error, and how it's shared among the steps is unknown.", "That check is of clean faces. Among spectators only two values were checked, water's binding among O on Ru and CO's barrier to burning among O on Rh (with 0.44 of a layer, against the measured 0.5), and the mean absolute error was 0.18 eV (20% of the mean size) in rev-vdW-DF2, 0.33 (37%) in r²SCAN+rVV10, 0.18 (21%) in optB88-vdW and 0.27 (30%) in RPBE. These are too few for a pass.", "A lower arrangement may exist. A fragment that is no step's reactant has seldom had such a start.", "Of 161 random states and tops on covered faces, a search twice as long from another seed found one lower by over 0.1 eV for 29 (18%), by 1.12 eV at most, and only a higher one for 25. It found one for 1 of the 2 that had none.", "In 14 random cases with no spin in the narrower cells, VASP's r²SCAN+rVV10 gave the saddles' heights over their two ends within 0.008 eV of this program's on average (1.0% of their mean size), and 0.04 eV at worst."], "outcome": "On the lowest proposed path DFT found no saddle, and its products relaxed straight back to the reactants. The path may rise further, so the barrier is a lower bound for it. The top is no stationary point: DFT relaxed it with its reacting coordinates held where PET-MAD's path was highest, and with springs on any other bond within the adsorbate that was about to part.", "top_above_the_free_molecule_eV": {"covered": {"rev-vdW-DF2": -3.51, "r²SCAN+rVV10": -3.56, "optB88-vdW": -3.57, "RPBE": -1.66, "range": "1.91 eV, 62% of their mean size (0.06 eV without RPBE)", "signs": "agree"}}, "entrance": "PET-MAD pressed the molecule through the layer onto the slab and lifted it off in several ways, and DFT relaxed only the highest point of the lowest one or two, with the height of its centre held and springs that keep its bonds from stretching far, which can raise it. A point whose layer then moved by over 0.8 Å is passed over, so the easiest way in may be lower. It lay 3.7 Å from the slab, and at -0.66 eV against the free molecule in rev-vdW-DF2. So no clear barrier over the gas was seen, but the potential may hide one further in. The layer moved by up to 0.3 Å in that relaxation, so a point further in may lie higher.", "in_rev-vdW-DF2": {"apart": {}, "along_the_path": {"before": {"eV_against_the_top_on_the_structures_mesh": -0.1, "parting_Co1–C2_Å": 1.91, "bonded": "Co to 2 Al and 1 Co; C to 1 Co (×2)"}, "top": {"eV_against_the_top_on_the_structures_mesh": 0.0, "parting_Co1–C2_Å": 2.21, "bonded": "Co to 2 Al and 2 Co; C to 1 Co (×2)"}}, "at_the_top": {"bonds_to_the_slab_Å": {"Co1–Al(s)": [2.4, 2.41], "Co1–Co(s)": [2.64, 2.69], "C2–Co(s)": [1.78], "C4–Co(s)": [1.79]}, "own_bonds_Å": {"Co1–C2": 2.21, "C2–O3": 1.18, "Co1–C4": 2.13, "C4–O5": 1.19, "Co1–C6": 1.77, "C6–O7": 1.16, "Co1–C8": 1.77, "C8–O9": 1.16}, "bader_charge_e": -1.47, "bader_charges_e": {"Co1": -0.1, "C2": 0.7, "O3": -1.14, "C4": 0.71, "O5": -1.13, "C6": 0.88, "O7": -1.13, "C8": 0.87, "O9": -1.13}, "work_function_eV": {"the_layer_alone": 3.79, "with_it": 5.19}, "wavenumbers_cm-1": "139i 61 72 80 90 100 106 137 139 181 196 309 356 375 422 423 445 460 472 496 520 530 537 1778 1793 1946 1983", "to_the_nearest_spectators_Å": ["O3–H(l) 2.34", "O3–H(l) 2.38", "O5–H(l) 2.47"], "structure_Å": "Co1 0.00 0.00 1.84; C2 1.78 -1.31 1.83; O3 2.27 -1.65 2.85; C4 -1.73 1.26 1.83; O5 -2.22 1.67 2.82; C6 0.86 1.16 2.87; O7 1.38 1.90 3.59; C8 -0.85 -1.11 2.93; O9 -1.42 -1.76 3.69; Al(s) 0.92 1.23 -0.01; Al(s) -0.85 -1.27 -0.02; Co(s) -1.59 1.10 0.04; Co(s) 1.63 -1.19 0.06; H(l) 2.81 -3.82 2.16; H(l) 4.53 -1.46 2.16; H(l) -4.48 0.94 2.18"}}, "notes": ["In rev-vdW-DF2 the minimum just before the top lies 0.30 eV below the lowest state that the reactant's own search found, so no energy or rate is taken from that state.", "On the clean face's lowest proposed path DFT found no saddle, as it only falls towards the products, so there is no top to compare."], "run_times": ["a search for a fragment's layers with the learned potential PET-MAD (116 atoms): 4,839 s on 16 vCPUs (AMD EPYC).", "anneals by molecular dynamics, and relaxations with a learned potential, and not DFT (80 atoms): 53 s on one shared H100.", "relaxations with a learned potential, and not DFT (80 atoms): 2 s on one shared H100.", "rev-vdW-DF2 relaxation of a slab in our DFT code, 5 runs (80 atoms): 44 to 210 s each on 16 vCPUs (AMD EPYC, Intel Xeon).", "rev-vdW-DF2 single point on a slab in our DFT code, with a search for lower electronic states, 3 runs (80 to 89 atoms): 14 to 765 s each on 16 vCPUs (AMD EPYC).", "a search for a fragment's poses with the learned potential PET-MAD (73 atoms): 1,938 s on 16 vCPUs (AMD EPYC).", "a search for a step's saddles with the learned potential PET-MAD, 2 runs (73 to 89 atoms): 1,382 to 1,453 s each on 16 vCPUs (AMD EPYC).", "a search for a fragment's poses among spectators with the learned potential PET-MAD (89 atoms): 624 s on 16 vCPUs (Intel Xeon).", "rev-vdW-DF2 search for a saddle and its ends in our DFT code, with the learned potential PET-MAD choosing the steps (89 atoms): 1,340 s on 16 vCPUs (Intel Xeon).", "r²SCAN+rVV10 single point on a slab in our DFT code, with a search for lower electronic states, 2 runs (80 to 89 atoms): 86 to 226 s each on 16 vCPUs (AMD EPYC, Intel Xeon).", "optB88-vdW single point on a slab in our DFT code, with a search for lower electronic states, 2 runs (80 to 89 atoms): 40 to 113 s each on 16 vCPUs (AMD EPYC, Intel Xeon).", "RPBE single point on a slab in our DFT code, with a search for lower electronic states, 2 runs (80 to 89 atoms): 19 to 35 s each on 16 vCPUs (AMD EPYC, Intel Xeon).", "rev-vdW-DF2 force constants of an adsorbate by finite differences in our DFT code, 2 runs (89 atoms): 291 to 445 s each on 16 vCPUs (AMD EPYC, Intel Xeon)."]}